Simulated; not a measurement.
{"material": "HfSeS on Mo₀.₅W₀.₅Se₂", "family": "stacked monolayers of transition-metal dichalcogenides", "design": {"first": "Mo0.5W0.5Se2", "second": "HfSeS"}, "what": "The band offsets of one monolayer on another. The barrier for an electron is the second sheet's conduction edge less the first's, and for a hole the first's valence edge less the second's. Where a sheet's two faces are of different elements, the one named last faces the other sheet. A polar sheet's free structure may be given either way up. No sheet's stability was tested. Structures are Cartesian, in Å.", "method": "Each free sheet is relaxed in r²SCAN+rVV10 within its structure type, after a rough relaxation in PBEsol. Its band edges against the vacuum are HSE06's, with r²SCAN's shift by spin–orbit coupling. A slightly strained common cell, relaxed in r²SCAN+rVV10, adds the dipole that joining makes. It stands for a twisted or incommensurate stack, on which the spacing and binding depend. The sheets' mixing of states and screening of each other are left out, as are excitons, and an alloy is one ordered cell. All is in VASP, without spin polarisation.", "check_against_measurements": {"summary": "Five measured barriers for electrons, all between dichalcogenides of Mo, W or Pt, were missed by 0.07 eV on average, and the difference between two that share a sheet by 0.13 eV, against 0.29 for predicting no change. Three are differences of excitons' energies that neglect their binding, so are probably too small (Baranowski 2017, Catanzaro 2023, Zhao 2024), one is converted from a valence offset (Li 2021, with Goryca 2019's gaps), and the only one from tunnelling spectra was missed by 0.26 eV (Zhang 2025). No polar sheet, no sheet of Zr, Hf or Pd, and no gap or binding energy was checked.", "properties": {"barrier for electrons": {"bar": "missed, with only five measured junctions and four independent changes, where it asks for six of each (their error in a change was 0.13 eV, against 0.29 for predicting none)", "least_change_taken_as_resolved": "0.3 eV"}}, "failed": {"barrier for holes": "an error in a change of 1.12 eV, against a bar of 0.35 and 1.07 for predicting no change, mostly through three doubtful measurements among nine"}}, "first": {"name": "Mo0.5W0.5Se2", "formula": "MoWSe4", "structure_type": "trigonal prisms, with the metals ordered in a 2×2 cell", "edges_against_the_facing_vacuum_eV": {"r2SCAN": {"valence": -5.431, "conduction": -3.841}, "HSE06": {"valence": -5.625, "conduction": -3.689}, "HSE06_with_spin_orbit_shift": {"valence": -5.459, "conduction": -3.7}}, "edges_in_this_cell's_zone": ["K", "K"], "gap_eV": 1.759, "least_direct_gap_eV": 1.759, "vacuum_rise_from_far_to_facing_side_eV": -0.0, "before_relaxing": {"symbols": ["Se", "Mo", "Se", "Se", "Mo", "Se", "Se", "W", "Se", "Se", "W", "Se"], "cell": [[6.7072, 0.0, 0.0], [-3.3536, 5.808606, 0.0], [0.0, 0.0, 17.349461]], "positions": [[-0.0, 1.936202, 7.0], [0.0, 0.0, 8.674731], [-0.0, 1.936202, 10.349461], [-1.6768, 4.840505, 7.0], [-1.6768, 2.904303, 8.674731], [-1.6768, 4.840505, 10.349461], [3.3536, 1.936202, 7.0], [3.3536, 0.0, 8.674731], [3.3536, 1.936202, 10.349461], [1.6768, 4.840505, 7.0], [1.6768, 2.904303, 8.674731], [1.6768, 4.840505, 10.349461]]}, "relaxed": {"symbols": ["Se", "Mo", "Se", "Se", "Mo", "Se", "Se", "W", "Se", "Se", "W", "Se"], "cell": [[6.614551, 0.000337, 0.0], [-3.306984, 5.727864, 0.0], [0.0, 0.0, 17.327171]], "positions": [[0.001063, 1.909902, 7.0], [0.004813, 0.002779, 8.663585], [0.001063, 1.909902, 10.327171], [-1.652429, 4.773834, 7.0], [-1.648679, 2.866711, 8.663585], [-1.652429, 4.773834, 10.327171], [3.306635, 1.909087, 7.002465], [-0.004978, 5.72499, 8.663585], [3.306635, 1.909087, 10.324706], [1.653143, 4.773019, 7.002465], [1.648514, 2.861058, 8.663585], [1.653143, 4.773019, 10.324706]]}}, "second": {"name": "HfSeS", "formula": "HfSeS", "structure_type": "octahedra, like CdI₂", "edges_against_the_facing_vacuum_eV": {"r2SCAN": {"valence": -6.076, "conduction": -4.917}, "HSE06": {"valence": -6.325, "conduction": -4.769}, "HSE06_with_spin_orbit_shift": {"valence": -6.178, "conduction": -4.767}}, "edges_in_this_cell's_zone": ["Γ", "M"], "gap_eV": 1.411, "least_direct_gap_eV": 2.289, "vacuum_rise_from_far_to_facing_side_eV": -0.069, "before_relaxing": {"symbols": ["S", "Hf", "Se"], "cell": [[3.6465, 0.0, 0.0], [-1.82325, 3.157962, 0.0], [0.0, 0.0, 17.129279]], "positions": [[-0.0, 2.105308, 7.0], [0.0, 0.0, 8.438812], [1.82325, 1.052654, 10.129279]]}, "relaxed": {"symbols": ["S", "Hf", "Se"], "cell": [[3.689182, 0.0, 0.0], [-1.844591, 3.194925, 0.0], [0.0, 0.0, 16.992775]], "positions": [[-0.0, 2.12995, 7.0], [-0.0, 0.0, 8.385896], [1.844591, 1.064975, 9.992775]]}}, "alignment": "type II, with electrons in HfSeS and holes in Mo₀.₅W₀.₅Se₂, 0.74 eV apart", "barriers_from_first_into_second_eV": {"electron": -1.018, "hole": 0.67}, "stack": {"principal_strains": [[0.0028, 0.0027], [-0.0027, -0.0028]], "spacing_A": 3.415, "rigid_binding_meV_per_A2": 15.54, "rise_of_second_sheet_by_the_dipole_eV": 0.048, "before_relaxing": {"symbols": ["Se", "Mo", "Se", "Se", "Mo", "Se", "Se", "W", "Se", "Se", "W", "Se", "Se", "Mo", "Se", "Se", "Mo", "Se", "Se", "W", "Se", "Se", "W", "Se", "Se", "Mo", "Se", "Se", "Mo", "Se", "Se", "W", "Se", "Se", "W", "Se", "Se", "Mo", "Se", "Se", "Mo", "Se", "Se", "W", "Se", "Se", "W", "Se", "S", "Hf", "Se", "S", "Hf", "Se", "S", "Hf", "Se", "S", "Hf", "Se", "S", "Hf", "Se", "S", "Hf", "Se", "S", "Hf", "Se", "S", "Hf", "Se", "S", "Hf", "Se", "S", "Hf", "Se", "S", "Hf", "Se", "S", "Hf", "Se", "S", "Hf", "Se"], "cell": [[13.264786, 0.0, 0.0], [6.632393, 11.488313, 0.0], [0.0, 0.0, 23.658946]], "positions": [[4.974295, 4.785679, 7.0], [3.316197, 5.738584, 8.663585], [4.974295, 4.785679, 10.327171], [8.290491, 4.785679, 7.0], [6.632393, 5.738584, 8.663585], [8.290491, 4.785679, 10.327171], [3.316197, 1.915573, 7.002465], [8.290491, 2.87818, 8.663585], [3.316197, 1.915573, 10.324706], [6.632393, 1.915573, 7.002465], [4.974295, 2.87818, 8.663585], [6.632393, 1.915573, 10.324706], [11.606688, 4.785679, 7.0], [9.94859, 5.738584, 8.663585], [11.606688, 4.785679, 10.327171], [14.922884, 4.785679, 7.0], [13.264786, 5.738584, 8.663585], [14.922884, 4.785679, 10.327171], [9.94859, 1.915573, 7.002465], [14.922884, 2.87818, 8.663585], [9.94859, 1.915573, 10.324706], [13.264786, 1.915573, 7.002465], [11.606688, 2.87818, 8.663585], [13.264786, 1.915573, 10.324706], [8.290491, 10.529835, 7.0], [6.632393, 11.48274, 8.663585], [8.290491, 10.529835, 10.327171], [11.606688, 10.529835, 7.0], [9.948589, 11.48274, 8.663585], [11.606688, 10.529835, 10.327171], [6.632393, 7.659729, 7.002465], [11.606687, 8.622336, 8.663585], [6.632393, 7.659729, 10.324706], [9.94859, 7.659729, 7.002465], [8.290491, 8.622336, 8.663585], [9.94859, 7.659729, 10.324706], [14.922884, 10.529835, 7.0], [13.264786, 11.48274, 8.663585], [14.922884, 10.529835, 10.327171], [18.239081, 10.529835, 7.0], [16.580983, 11.48274, 8.663585], [18.239081, 10.529835, 10.327171], [13.264786, 7.659729, 7.002465], [18.239081, 8.622336, 8.663585], [13.264786, 7.659729, 10.324706], [16.580983, 7.659729, 7.002465], [14.922884, 8.622336, 8.663585], [16.580983, 7.659729, 10.324706], [17.146075, 6.945159, 13.666171], [17.656259, 9.007164, 15.052067], [15.615522, 8.41802, 16.658946], [13.574786, 7.828875, 13.666171], [14.08497, 9.89088, 15.052067], [12.044234, 9.301736, 16.658946], [14.595154, 4.29401, 13.666171], [15.105338, 6.356015, 15.052067], [13.064602, 5.76687, 16.658946], [10.003497, 8.712592, 13.666171], [10.513681, 10.774597, 15.052067], [8.472945, 10.185452, 16.658946], [11.023866, 5.177726, 13.666171], [11.53405, 7.239731, 15.052067], [9.493313, 6.650587, 16.658946], [12.044234, 1.642861, 13.666171], [12.554418, 3.704866, 15.052067], [10.513682, 3.115721, 16.658946], [7.452577, 6.061443, 13.666171], [7.962761, 8.123447, 15.052067], [5.922025, 7.534303, 16.658946], [8.472945, 2.526577, 13.666171], [8.983129, 4.588582, 15.052067], [6.942393, 3.999438, 16.658946], [16.125706, 10.480024, 13.666171], [10.003498, 1.053716, 15.052067], [7.962761, 0.464572, 16.658946], [4.901657, 3.410293, 13.666171], [5.411841, 5.472298, 15.052067], [3.371104, 4.883154, 16.658946], [12.554418, 11.363741, 13.666171], [6.432209, 1.937433, 15.052067], [4.391473, 1.348289, 16.658946], [2.350736, 0.759144, 13.666171], [2.86092, 2.821149, 15.052067], [14.08497, 2.232005, 16.658946], [6.432209, 9.596308, 13.666171], [0.31, 0.17, 15.052067], [18.166443, 11.069169, 16.658946]]}, "relaxed": {"symbols": ["Se", "Mo", "Se", "Se", "Mo", "Se", "Se", "W", "Se", "Se", "W", "Se", "Se", "Mo", "Se", "Se", "Mo", "Se", "Se", "W", "Se", "Se", "W", "Se", "Se", "Mo", "Se", "Se", "Mo", "Se", "Se", "W", "Se", "Se", "W", "Se", "Se", "Mo", "Se", "Se", "Mo", "Se", "Se", "W", "Se", "Se", "W", "Se", "S", "Hf", "Se", "S", "Hf", "Se", "S", "Hf", "Se", "S", "Hf", "Se", "S", "Hf", "Se", "S", "Hf", "Se", "S", "Hf", "Se", "S", "Hf", "Se", "S", "Hf", "Se", "S", "Hf", "Se", "S", "Hf", "Se", "S", "Hf", "Se", "S", "Hf", "Se"], "cell": [[13.264786, 0.0, 0.0], [6.632393, 11.488313, 0.0], [0.0, 0.0, 23.736865]], "positions": [[4.974321, 4.785729, 7.000805], [3.317016, 5.739485, 8.660077], [4.974727, 4.788363, 10.323972], [8.290545, 4.785566, 7.000919], [6.632861, 5.738256, 8.662678], [8.292105, 4.783485, 10.32503], [3.316282, 1.915614, 7.004217], [8.290234, 2.87802, 8.662718], [3.317852, 1.917559, 10.321197], [6.632369, 1.915456, 7.003821], [4.975109, 2.879239, 8.66267], [6.631774, 1.915574, 10.323816], [11.606599, 4.785499, 7.000101], [9.948669, 5.737118, 8.660668], [11.609351, 4.783496, 10.317668], [14.92311, 4.78568, 7.0], [13.265132, 5.737757, 8.658138], [14.925241, 4.788718, 10.316567], [9.948597, 1.915562, 7.004252], [14.923507, 2.878753, 8.661077], [9.949546, 1.914976, 10.321606], [13.264916, 1.915316, 7.003492], [11.607657, 2.877492, 8.661237], [13.268207, 1.916514, 10.320605], [8.290361, 10.529764, 7.001194], [6.632672, 11.482357, 8.66325], [8.290761, 10.528864, 10.326707], [11.606632, 10.529856, 7.000688], [9.948165, 11.482312, 8.662751], [11.604702, 10.528067, 10.323154], [6.632386, 7.659864, 7.004411], [11.605149, 8.622497, 8.660145], [6.63162, 7.659662, 10.322474], [9.948428, 7.659509, 7.00327], [8.290582, 8.62251, 8.66298], [9.948419, 7.655413, 10.318693], [14.922737, 10.529954, 7.000631], [13.263696, 11.482773, 8.661955], [14.918888, 10.530318, 10.322609], [18.239212, 10.529863, 7.001132], [16.580636, 11.482203, 8.662661], [18.238096, 10.531036, 10.326092], [13.264696, 7.659818, 7.003036], [18.238748, 8.623538, 8.662582], [13.262732, 7.658745, 10.311225], [16.581047, 7.659758, 7.003082], [14.922434, 8.623527, 8.659606], [16.578166, 7.662668, 10.317035], [17.147958, 6.942339, 13.738985], [17.65654, 9.007658, 15.125919], [15.615969, 8.418299, 16.736415], [13.576926, 7.829385, 13.743524], [14.084179, 9.891345, 15.126509], [12.044281, 9.301837, 16.736503], [14.59335, 4.290518, 13.741014], [15.105727, 6.356435, 15.127493], [13.063914, 5.766626, 16.736431], [10.004269, 8.716508, 13.736254], [10.513036, 10.775046, 15.125878], [8.472646, 10.185701, 16.736865], [11.021336, 5.180046, 13.740544], [11.533582, 7.239459, 15.12729], [9.492701, 6.650674, 16.736559], [12.04139, 1.642789, 13.735082], [12.554707, 3.704059, 15.126896], [10.513543, 3.115727, 16.736232], [7.450835, 6.062312, 13.733207], [7.962874, 8.123524, 15.125542], [5.922584, 7.534524, 16.736719], [8.47289, 2.527815, 13.733886], [8.983324, 4.588, 15.12575], [6.942193, 3.999409, 16.736504], [16.129124, 10.479585, 13.735028], [10.003321, 1.053224, 15.125657], [7.96298, 0.464755, 16.736484], [4.901665, 3.407623, 13.734796], [5.412695, 5.472744, 15.125843], [3.371038, 4.88287, 16.736501], [12.556613, 11.365112, 13.73525], [6.432069, 1.937611, 15.125159], [4.391328, 1.348408, 16.736707], [2.349417, 0.757165, 13.733716], [2.861249, 2.821345, 15.126027], [14.084526, 2.23155, 16.736667], [6.432695, 9.596992, 13.733039], [0.309949, 0.169897, 15.125585], [18.166949, 11.068817, 16.736567]]}}, "run_times": ["r²SCAN+rVV10 relaxation of a free sheet in VASP, on 5×5 k-points (12 atoms): 2,702 s on 16 vCPUs (Intel Xeon).", "r²SCAN and HSE06 bands of a free sheet in VASP, on 6×6 k-points (12 atoms): 463 s on 60 vCPUs (Intel Xeon).", "r²SCAN bands of a free sheet with spin–orbit coupling in VASP, on 6×6 k-points (12 atoms): 241 s on 60 vCPUs (Intel Xeon).", "r²SCAN+rVV10 relaxation of a free sheet in VASP, on 9×9 k-points (3 atoms): 1,118 s on 16 vCPUs (AMD EPYC).", "r²SCAN and HSE06 bands of a free sheet in VASP, on 12×12 k-points (3 atoms): 145 s on 16 vCPUs (Intel Xeon).", "r²SCAN bands of a free sheet with spin–orbit coupling in VASP, on 24×24 k-points (3 atoms): 318 s on 16 vCPUs (Intel Xeon).", "r²SCAN+rVV10 search for the stack's spacing in VASP, on 2×2 k-points (87 atoms): 2,032 s on 60 vCPUs (AMD EPYC).", "r²SCAN+rVV10 relaxation of the stack in VASP, on 2×2 k-points (87 atoms): 935 s on 60 vCPUs (Intel Xeon).", "r²SCAN+rVV10 energy and dipole of the stack in VASP, on 2×2 k-points (87 atoms): 679 s on 60 vCPUs (Intel Xeon).", "r²SCAN+rVV10 energy and dipole of the stack's lower sheet in VASP, on 2×2 k-points (48 atoms): 790 s on 60 vCPUs (AMD EPYC).", "r²SCAN+rVV10 energy and dipole of the stack's upper sheet in VASP, on 2×2 k-points (39 atoms): 453 s on 60 vCPUs (Intel Xeon)."]}